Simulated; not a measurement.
{"formula": "Ta3Nb2W3", "space_group": "Immm", "property": "relaxed structure and formation energy", "method": {"name": "r²SCAN", "program": "dft", "known_error": "On alloys and other crystals with few anions or none in our tests, it missed measured formation enthalpies by 0.05 eV per atom and volumes by 1.5% on average. Its competing phases and elements may have used any of our builds. Put on one zero, their energies agreed within 0.13 meV per atom in nine of ten, but about one magnetic run in fifty ended in another state."}, "notes": ["A learned potential took the relaxation's first steps, and DFT finished it. No distortion of lower symmetry was looked for, except any that an order of spins or orbitals brings, so the crystal may be unstable against one.", "The values with spin–orbit coupling rest on a further run, with no atom moved. All the others leave it out.", "The hull is built from a list of measured and predicted phases of these elements, in the same method. Most of those were relaxed by a learned potential and then loosely by DFT, which in a few left the potential's cell as it was.", "In our tests the cohesive energies of 22 transition metals missed by 0.4 eV per atom on average, and a compound carries its elements' errors in proportion.", "The states at the Fermi level are averaged over about 0.1 eV.", "A label such as Ta1 counts that element's sites, in the structure's order.", "The formation energy is relative to bcc Ta, bcc Nb and bcc W.", "Our list of phases has no other structure of this formula, so none was compared."], "structure": {"cell": {"a": 4.538, "b": 4.639, "c": 12.979}, "sites": [["Ta", "2a", 0, 0, 0], ["Ta", "4j", 0.5, 0, 0.3778], ["Nb", "4i", 0, 0, 0.2487], ["W", "2c", 0.5, 0.5, 0], ["W", "4j", 0.5, 0, 0.1244]], "relaxed_in": "r²SCAN", "before_relaxation": {"source": "a calculated one from the Alexandria database", "space_group": "Immm", "cell": {"a": 4.563, "b": 4.64, "c": 13.077}, "sites": [["Ta", "2a", 0, 0, 0], ["Ta", "4j", 0.5, 0, 0.3776], ["Nb", "4i", 0, 0, 0.2489], ["W", "2c", 0.5, 0.5, 0], ["W", "4j", 0.5, 0, 0.1243]]}}, "values": {"formation_energy_eV_per_atom": -0.04, "energy_above_hull_meV_per_atom": 40, "cohesive_energy_eV_per_atom": 7.62, "band_gap_eV": 0.0, "states_at_fermi_level_per_eV_per_atom": 0.85, "unenhanced_sommerfeld_coefficient_mJ_per_K2_per_mol_of_atoms": 2.01, "density_g_per_cm3": 15.56, "volume_Å3_per_atom": 17.08, "magnetic_order": "none", "formation_energy_with_spin_orbit_eV_per_atom": -0.034, "band_gap_with_spin_orbit_eV": 0.0, "states_at_fermi_level_with_spin_orbit_per_eV_per_atom": 0.86, "dimensions_of_bonding": 3, "is_polar": false, "nearest_neighbours_Å": {"Ta–W": 2.77, "Nb–W": 2.78}, "neighbours": {"Ta1": "8 W (4 at 2.79 and 4 at 3.24 Å), 4 Ta at 2.81 Å and 2 Nb at 3.23 Å", "Ta2": "7 W (2 at 2.77, 4 at 3.24 and 1 at 3.29 Å), 3 Ta (2 at 2.81 and 1 at 3.17 Å) and 4 Nb (2 at 2.82 and 2 at 2.84 Å)", "Nb": "5 W (2 at 2.78, 2 at 2.84 and 1 at 3.26 Å), 5 Ta (2 at 2.82, 2 at 2.84 and 1 at 3.23 Å) and 4 Nb at 3.24 Å", "W1": "8 Ta (4 at 2.77 and 4 at 3.24 Å), 4 W at 2.83 Å and 2 Nb at 3.26 Å", "W2": "4 Nb (2 at 2.78 and 2 at 2.84 Å), 7 Ta (2 at 2.79, 4 at 3.24 and 1 at 3.29 Å) and 3 W (2 at 2.83 and 1 at 3.23 Å)"}, "lowest_mixture_of_other_formulas": [{"formula": "TaW", "space_group": "Imma", "share_of_atoms": 0.75, "formation_energy_eV_per_atom": -0.107, "structure_is_from": "OQMD"}, {"formula": "Nb", "share_of_atoms": 0.25}], "energy_above_that_mixture_meV_per_atom": 40}, "notes_on_the_results": {"notes": ["No lower state came from starting with parallel or opposed spins."]}, "run_times": {"relaxation_and_ground_state": ["The learned potential PET-MAD, first guess at the structure, which DFT may not use (8 atoms): 13 s on 4 vCPUs (AMD EPYC).", "r²SCAN single point, 8 runs (8 atoms): from 11 s (64 k-points, spin-polarised) to 43 s (768 k-points) on 4 vCPUs (AMD EPYC), summing to 2.9 min.", "r²SCAN single point, 3 runs (16 atoms, 120 k-points, spin-polarised, light settings): 14 to 16 s each on 16 vCPUs (AMD EPYC), summing to 45 s.", "r²SCAN relaxation, 2 runs (8 atoms, 6 steps): 11 s (256 k-points) and 21 s (768 k-points) on 16 vCPUs (AMD EPYC).", "r²SCAN single point with band energies (8 atoms, 432 k-points, bands at 258 k-points): 12 s on 16 vCPUs (AMD EPYC).", "r²SCAN single point with density of states (8 atoms, 147 k-points, 1,176-point k-mesh for the density of states): 25 s on 4 vCPUs (AMD EPYC).", "r²SCAN+SOC single point with density of states (8 atoms, 147 k-points, 1,176-point k-mesh for the density of states): 22 s on 16 vCPUs (AMD EPYC).", "Together these used 44 vCPU-minutes."]}}